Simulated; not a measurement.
{"material": "Cu(001) on Si₂N₂O(010) (sinoite structure)", "family": "metal films on covalent crystals", "design": {"metal": "Cu(001)", "substrate": "Si2N2O(010)"}, "interface": "Cu(001) on Si₂N₂O(010) (sinoite structure)", "metal_structure": "fcc", "model": "A clean film on a clean face, at 0 K. It is strained to a common cell with at least six of its atoms to a layer, and never to a smaller one or a multiple of that, even where the two lattices match, so it usually meets the face at many different sites. The work of adhesion is the work to part them, or twice the metal's surface energy if that is less. The contact angle follows from it by the Young–Dupré equation.", "method": "r²SCAN+rVV10 with PAW at 450 eV, in the DFT code. The learned potential PET-MAD searched for the face's reconstruction and the film's placing, and DFT relaxed the lowest that it found, with the ceramic's lower half held and the film's outer layers rigid. There is no dipole correction. Each material's crystal and surface energy, and an insulator's band edges, were calculated once beforehand, and aren't among this design's timed runs.", "check_against_measurements": {"summary": "This method failed its check. The work of adhesion was compared with published wetting, mostly read at second hand. Nearly all is of liquid drops, whose works were divided by 0.78, the median ratio of the liquids' measured tensions to the calculated surface energies. On 27 pairs, changes were 0.65 J/m² off, where 0.45 was allowed and predicting none gives 0.61, and the values were 0.7 J/m² too high on average, perhaps because the measured faces were oxidised. Changes of metal on one crystal were 0.44 off, against 0.70, and changes of crystal 0.92, against 0.36. The angle was not scored, and the height and the barrier are unchecked. Only six of the listed crystals were compared, and no film of Sb, Bi or a compound.", "properties": {}}, "work_of_adhesion_J_per_m2": 1.84, "work_to_part_J_per_m2": 1.84, "work_to_part_before_sides_relax_J_per_m2": 2.85, "work_to_part_by_PET_MAD_J_per_m2": 1.45, "contact_angle_degrees": 95, "metal_surface_energy_J_per_m2": 2.02, "ceramic_surface_energy_mean_of_both_faces_J_per_m2": 2.42, "first_layer_above_highest_ceramic_atom_angstrom": 1.71, "first_layer_to_nearest_ceramic_atom": {"Cu–N": {"least_angstrom": 1.9, "mean_angstrom": 2.69}, "Cu–Si": {"least_angstrom": 2.31, "mean_angstrom": 2.76}, "Cu–O": {"least_angstrom": 2.54, "mean_angstrom": 3.24}}, "in_the_top_angstrom_of_a_cell_of_the_bare_face": "2 N, 2 O and 2 Si", "area_angstrom2": 85.9, "film_principal_strains": [0.0061, -0.0379], "angle_as_laid_between_film_shortest_in_plane_bond_and_face_shortest_repeat_degrees": 0.0, "k_mesh": [5, 2, 1], "electron_barrier_with_HSE06_edges_eV": 4.35, "ceramic_HSE06_gap_on_its_mesh_eV": 6.68, "barrier_range_over_the_middle_atoms_eV": 0.33, "barrier_definition": "The bulk's HSE06 conduction edge, lined up on the electrostatic potential at the slab's middle atoms, less the slab's r²SCAN+rVV10 Fermi level. The range is the span of those atoms' line-ups. That span is between single sites of a thin, relaxed slab, and isn't the mean's error. In 173 test designs the innermost atoms alone moved the mean by at most about 0.25 eV.", "bulk_HSE06_and_r2SCAN_edges_seconds_on_16_CPUs": 11, "crystals": ["Si₂N₂O is indexed in Cmc21, with a = 8.867 Å, b = 5.481 Å, c = 4.845 Å, as DFT relaxed it. It started from the Crystallography Open Database's entry 2000185, which PET-MAD relaxed first."], "structure_relaxed_by_PET_MAD": {"cell_angstrom": [[0.0, 4.845, 0.0], [-17.734, 0.0, 0.0], [0.0, 0.0, 25.171]], "elements": ["N", "N", "N", "N", "Si", "Si", "Si", "Si", "O", "O", "O", "O", "Si", "Si", "Si", "Si", "N", "N", "N", "N", "N", "N", "N", "N", "Si", "Si", "Si", "Si", "O", "O", "O", "O", "Si", "Si", "Si", "Si", "N", "N", "N", "N", "N", "N", "N", "N", "Si", "Si", "Si", "Si", "O", "O", "O", "O", "Si", "Si", "Si", "Si", "N", "N", "N", "N", "Cu", "Cu", "Cu", "Cu", "Cu", "Cu", "Cu", "Cu", "Cu", "Cu", "Cu", "Cu", "Cu", "Cu", "Cu", "Cu", "Cu", "Cu", "Cu", "Cu", "Cu", "Cu", "Cu", "Cu", "Cu", "Cu", "Cu", "Cu", "Cu", "Cu", "Cu", "Cu", "Cu", "Cu", "Cu", "Cu", "Cu", "Cu", "Cu", "Cu", "Cu", "Cu", "Cu", "Cu", "Cu", "Cu", "Cu", "Cu", "Cu", "Cu", "Cu", "Cu", "Cu", "Cu", "Cu", "Cu"], "positions_angstrom": [[-6.323, 4.122, 5.5], [-15.19, 4.122, 5.5], [-2.544, 4.122, 5.5], [-11.411, 4.122, 5.5], [-5.902, 2.63, 5.893], [-14.768, 2.63, 5.893], [-2.966, 2.63, 5.892], [-11.832, 2.63, 5.892], [-4.434, 2.021, 5.568], [-13.3, 2.021, 5.568], [-0.0, 4.723, 6.425], [-8.867, 4.723, 6.425], [-7.265, 4.827, 6.689], [-16.132, 4.827, 6.689], [-1.602, 4.827, 6.689], [-10.469, 4.827, 6.689], [-6.849, 1.662, 6.904], [-15.716, 1.662, 6.904], [-2.018, 1.662, 6.904], [-10.885, 1.662, 6.904], [-1.917, 4.1, 8.267], [-10.784, 4.1, 8.267], [-6.95, 4.1, 8.267], [-15.817, 4.1, 8.267], [-1.562, 2.424, 8.415], [-10.429, 2.424, 8.415], [-7.304, 2.424, 8.415], [-16.171, 2.424, 8.415], [0.0, 2.158, 8.77], [-8.867, 2.158, 8.77], [-4.434, 4.605, 9.117], [-13.3, 4.559, 9.114], [-2.867, -0.006, 9.504], [-11.742, 0.002, 9.481], [-5.999, -0.005, 9.504], [-14.857, 0.002, 9.482], [-2.485, 1.666, 9.653], [-11.424, 1.686, 9.61], [-6.382, 1.666, 9.652], [-15.176, 1.686, 9.61], [-6.302, 4.086, 11.041], [-15.201, 4.102, 11.009], [-2.566, 4.085, 11.042], [-11.396, 4.102, 11.008], [-6.014, 2.4, 11.181], [-14.88, 2.418, 11.16], [-2.856, 2.399, 11.182], [-11.719, 2.417, 11.159], [-4.436, 2.105, 11.456], [-13.3, 2.162, 11.578], [-0.053, 4.582, 11.681], [-8.816, 4.57, 11.704], [-7.282, 0.01, 12.238], [-16.244, 0.054, 12.123], [-1.581, 0.011, 12.235], [-10.36, 0.053, 12.131], [-6.89, 1.66, 12.456], [-15.916, 1.698, 12.27], [-1.986, 1.658, 12.46], [-10.684, 1.697, 12.27], [-23.524, 4.202, 14.225], [-20.858, 4.205, 14.218], [-18.381, 4.295, 14.346], [-15.861, 4.255, 14.327], [-13.33, 4.291, 14.268], [-10.795, 4.257, 14.326], [-26.006, 4.295, 14.339], [-23.415, 6.62, 14.114], [-20.935, 6.623, 14.116], [-18.413, 6.768, 14.08], [-15.848, 6.704, 14.19], [-13.308, 6.718, 14.186], [-10.771, 6.706, 14.189], [-25.936, 6.767, 14.078], [-24.711, 5.482, 16.059], [-22.185, 5.43, 15.981], [-19.664, 5.48, 16.061], [-17.124, 5.498, 16.06], [-14.579, 5.488, 16.051], [-12.063, 5.487, 16.051], [-9.515, 5.499, 16.059], [-24.714, 3.031, 16.058], [-22.186, 2.983, 15.965], [-19.661, 3.028, 16.058], [-17.131, 3.022, 16.049], [-14.583, 3.038, 16.052], [-12.06, 3.038, 16.052], [-9.512, 3.024, 16.048], [-23.454, 4.254, 17.89], [-20.92, 4.254, 17.89], [-18.387, 4.254, 17.89], [-15.854, 4.254, 17.89], [-13.32, 4.254, 17.89], [-10.787, 4.254, 17.89], [-25.987, 4.254, 17.89], [-23.454, 6.676, 17.89], [-20.92, 6.676, 17.89], [-18.387, 6.676, 17.89], [-15.854, 6.676, 17.89], [-13.32, 6.676, 17.89], [-10.787, 6.676, 17.89], [-25.987, 6.676, 17.89], [-24.72, 5.465, 19.67], [-22.187, 5.465, 19.67], [-19.654, 5.465, 19.67], [-17.12, 5.465, 19.67], [-14.587, 5.465, 19.67], [-12.054, 5.465, 19.67], [-9.52, 5.465, 19.67], [-24.72, 3.043, 19.67], [-22.187, 3.043, 19.67], [-19.654, 3.043, 19.67], [-17.12, 3.043, 19.67], [-14.587, 3.043, 19.67], [-12.054, 3.043, 19.67], [-9.52, 3.043, 19.67]]}, "structure_relaxed_by_DFT": {"cell_angstrom": [[0.0, 4.845, 0.0], [-17.734, 0.0, 0.0], [0.0, 0.0, 25.171]], "elements": ["N", "N", "N", "N", "Si", "Si", "Si", "Si", "O", "O", "O", "O", "Si", "Si", "Si", "Si", "N", "N", "N", "N", "N", "N", "N", "N", "Si", "Si", "Si", "Si", "O", "O", "O", "O", "Si", "Si", "Si", "Si", "N", "N", "N", "N", "N", "N", "N", "N", "Si", "Si", "Si", "Si", "O", "O", "O", "O", "Si", "Si", "Si", "Si", "N", "N", "N", "N", "Cu", "Cu", "Cu", "Cu", "Cu", "Cu", "Cu", "Cu", "Cu", "Cu", "Cu", "Cu", "Cu", "Cu", "Cu", "Cu", "Cu", "Cu", "Cu", "Cu", "Cu", "Cu", "Cu", "Cu", "Cu", "Cu", "Cu", "Cu", "Cu", "Cu", "Cu", "Cu", "Cu", "Cu", "Cu", "Cu", "Cu", "Cu", "Cu", "Cu", "Cu", "Cu", "Cu", "Cu", "Cu", "Cu", "Cu", "Cu", "Cu", "Cu", "Cu", "Cu", "Cu", "Cu", "Cu", "Cu"], "positions_angstrom": [[-6.323, 4.122, 5.5], [-15.19, 4.122, 5.5], [-2.544, 4.122, 5.5], [-11.411, 4.122, 5.5], [-5.902, 2.63, 5.893], [-14.768, 2.63, 5.893], [-2.966, 2.63, 5.892], [-11.832, 2.63, 5.892], [-4.434, 2.021, 5.568], [-13.3, 2.021, 5.568], [-0.0, 4.723, 6.425], [-8.867, 4.723, 6.425], [-7.265, 4.827, 6.689], [-16.132, 4.827, 6.689], [-1.602, 4.827, 6.689], [-10.469, 4.827, 6.689], [-6.849, 1.662, 6.904], [-15.716, 1.662, 6.904], [-2.018, 1.662, 6.904], [-10.885, 1.662, 6.904], [-1.917, 4.1, 8.267], [-10.784, 4.1, 8.267], [-6.95, 4.1, 8.267], [-15.817, 4.1, 8.267], [-1.562, 2.424, 8.415], [-10.429, 2.424, 8.415], [-7.304, 2.424, 8.415], [-16.171, 2.424, 8.415], [0.0, 2.158, 8.77], [-8.867, 2.158, 8.77], [-4.434, 4.605, 9.092], [-13.3, 4.549, 9.112], [-2.873, -0.008, 9.493], [-11.744, 0.001, 9.477], [-5.996, -0.008, 9.493], [-14.857, 0.001, 9.477], [-2.488, 1.663, 9.651], [-11.432, 1.688, 9.606], [-6.38, 1.663, 9.651], [-15.168, 1.689, 9.606], [-6.282, 4.083, 11.032], [-15.204, 4.106, 11.004], [-2.59, 4.082, 11.033], [-11.398, 4.105, 11.003], [-6.008, 2.4, 11.17], [-14.876, 2.428, 11.15], [-2.866, 2.399, 11.17], [-11.725, 2.427, 11.149], [-4.437, 2.078, 11.462], [-13.301, 2.168, 11.597], [-0.073, 4.641, 11.585], [-8.799, 4.63, 11.6], [-7.284, 0.005, 12.224], [-16.275, 0.055, 12.111], [-1.585, 0.005, 12.221], [-10.333, 0.053, 12.116], [-6.874, 1.661, 12.458], [-15.906, 1.697, 12.256], [-2.006, 1.658, 12.461], [-10.694, 1.696, 12.256], [-23.524, 4.22, 14.2], [-20.846, 4.221, 14.199], [-18.361, 4.293, 14.29], [-15.846, 4.237, 14.285], [-13.317, 4.268, 14.251], [-10.789, 4.237, 14.285], [-26.009, 4.297, 14.288], [-23.409, 6.637, 14.085], [-20.949, 6.638, 14.083], [-18.428, 6.763, 14.037], [-15.865, 6.683, 14.15], [-13.314, 6.7, 14.113], [-10.763, 6.683, 14.151], [-25.931, 6.766, 14.032], [-24.716, 5.486, 16.015], [-22.183, 5.452, 15.945], [-19.651, 5.486, 16.016], [-17.127, 5.498, 16.009], [-14.571, 5.482, 16.007], [-12.063, 5.482, 16.006], [-9.506, 5.498, 16.01], [-24.719, 3.031, 16.011], [-22.183, 3.01, 15.926], [-19.65, 3.03, 16.012], [-17.131, 3.025, 16.006], [-14.576, 3.027, 16.005], [-12.057, 3.027, 16.004], [-9.501, 3.025, 16.005], [-23.45, 4.255, 17.833], [-20.917, 4.255, 17.833], [-18.384, 4.255, 17.833], [-15.85, 4.255, 17.833], [-13.317, 4.255, 17.833], [-10.784, 4.255, 17.833], [-25.984, 4.255, 17.833], [-23.45, 6.678, 17.833], [-20.917, 6.678, 17.833], [-18.384, 6.678, 17.833], [-15.85, 6.678, 17.833], [-13.317, 6.678, 17.833], [-10.784, 6.678, 17.833], [-25.984, 6.678, 17.833], [-24.717, 5.466, 19.614], [-22.184, 5.466, 19.614], [-19.65, 5.466, 19.614], [-17.117, 5.466, 19.614], [-14.584, 5.466, 19.614], [-12.05, 5.466, 19.614], [-9.517, 5.466, 19.614], [-24.717, 3.044, 19.614], [-22.184, 3.044, 19.614], [-19.65, 3.044, 19.614], [-17.117, 3.044, 19.614], [-14.584, 3.044, 19.614], [-12.05, 3.044, 19.614], [-9.517, 3.044, 19.614]]}, "run_times": ["search of a film's placings with PET-MAD (116 atoms): 74 s on 16 vCPUs (Intel Xeon).", "r²SCAN+rVV10 relaxation of a slab, 5 runs (56 to 116 atoms): 39 to 398 s each on 16 vCPUs (AMD EPYC, Intel Xeon).", "r²SCAN+rVV10 levels of a slab (116 atoms): 88 s on 16 vCPUs (AMD EPYC)."]}